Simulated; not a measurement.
{"formula": "SiC", "crystal": "3C-SiC", "space_group": "F-43m", "property": "how much a point defect lowers the lattice thermal conductivity", "of": {"defect": "F on C's site", "site": "4c (0.25, 0.25, 0.25)", "charge": 1, "unpaired_electrons": 0, "guest's_distance_from_that_site_in_r²SCAN_Å": 0.84, "masses_amu": {"F": 19.0, "C": 12.0}, "1e20_per_cm3_as_percent_of_the_atoms": 0.1}, "series": ["Defects on C's site in 3C-SiC, at a charge of +1, as scatterers of heat", "F on C's site in 3C-SiC, at each charge, as a scatterer of heat", "F on C's site in different crystals, at a charge of +1, as a scatterer of heat"], "method": {"programs": "VASP 6.6.1 for the forces, phono3py 4.13 for three-phonon scattering and the Boltzmann equation, FourPhonon 1.3 for four-phonon scattering, and our own scripts for the sum over the three lowest branches, isotope scattering (by Tamura's formula), relaxations, force constants and T-matrix", "steps": ["The defect's spin and starting structure were taken from a separate search of ours in VASP, among several structures. By that search's energies in r²SCAN, set against HSE06's band edges, this is its stable charge for Fermi levels from 1.3 to 2.19 eV above the valence-band top, in a gap of 2.23 eV.", "It was relaxed in r²SCAN in supercells of 64 and 216 sites, and from r²SCAN's structure in HSE06 and in PBEsol in 64, each at that method's own lattice constants, in a uniform background charge. Since one k-point can distort a defect in the small supercell, r²SCAN relaxed it there with 4 symmetric ones, and the force that one alone then leaves was taken out of the other two methods' first relaxations. Its distances and stretching constants are given for the large supercell in r²SCAN, and for the small one in the other two.", "In each of those, force constants were calculated for the guest and its first neighbours, and for any far-moved or spin-bearing atoms and their neighbours, by moves of ±0.02 Å, with symmetry used for equivalent atoms. In r²SCAN's small supercell that was done for the nearest 19 atoms, out to about the second neighbours, and every method takes the outer ones' part from there. HSE06 and PBEsol take the change from the small supercell to the large one from r²SCAN. Further out, to about 8 Å, the change in the force constants comes from the defect's strain and the pure crystal's third-order constants.", "Each phonon's rate of scattering is the T-matrix's, which holds to all orders for one defect in an endless crystal (after Mingo and others, 2010). It's averaged over the defect's orientations, multiplied by the concentration, and added to the phonon's other rates. A rate that is given for a frequency is a weighted mean over the phonons within about 12% of it, each scaled to it as the fourth power (or within about 20% and as the square, for the pure crystal's). So near a sharp resonance it can be far from the rate at that very frequency. Mass and bonds interfere, so their separate parts don't add up to the whole. A resonance here is a frequency at which one scattering channel's phase shift rises through an odd multiple of π/2, where that channel scatters as strongly as it can. It may be sharp or very broad, and is counted only if the shift goes on by at least 0.1π before it falls back. The shifts are found with the crystal's spectrum smoothed over about 0.2% of its highest frequency, so a resonance that needs a sharper feature of that spectrum, such as a flat band's edge, isn't counted. In 200 tests on coarser grids of frequencies and wavevectors, 96% gave the same result within 3%. In the others the lowest resonance moved by up to 60%, or was found on only one grid.", "The pure crystal was relaxed in each method, at 0 K and with no thermal expansion. HSE06's was relaxed in r²SCAN with the hybrid's change in the forces and stress added, as found in a supercell of 64 atoms.", "Its harmonic force constants come from moving each atom by ±0.02 Å, in r²SCAN in a supercell of 216 atoms. HSE06's and PBEsol's are those, plus the method's own difference from r²SCAN in 64 atoms. Each supercell has one k-point, away from Γ, and a cutoff of 420 eV. The dipoles' long-range part has VASP's Born charges in PBEsol, and the electronic permittivity in r²SCAN from our DFT code. It's multiplied by 1.02 in HSE06 and 0.92 in PBEsol, as fitted to their distant force constants.", "Its third- and fourth-order constants were fitted to the forces in small, randomly shaken supercells, in r²SCAN and in PBEsol. HSE06 has no fit of its own. It takes r²SCAN's, with the third order multiplied by 1.02, the ratio of the two methods' cubic forces in one shaken supercell.", "The conductivity is the lattice's alone, with three-phonon, four-phonon and natural isotope scattering, and is a mean over directions unless one is named. Relaxation times were summed over a mesh of 29,791 wavevectors, except in the three lowest branches, which our own script summed over 6,000 distinct ones that crowd towards Γ. There the three- and four-phonon rates are interpolated, with the three-phonon ones near Γ calculated on meshes two and four times as fine. For longer waves than were calculated, both are taken to fall as the square of the frequency. What the full solution of the Boltzmann equation adds to the relaxation times' result was taken from a mesh of 9,261 wavevectors, and the tunnelling between branches was added."], "known_error": "This method missed our pass mark against measurements at 300 K. For 11 impurities that give few free carriers, r²SCAN's added thermal resistivity is typically off by a factor of 1.6, either way, where the mark was 1.5. The worst three are off by 2.5 to 3, and the conductivity itself typically by 22%. Of 21 pairs of their samples that differ clearly, 15 are in the right order. A twelfth impurity gave no result. It's much worse for dopants that give free carriers. For five in Si, 3C-SiC and GaN, the measured added resistivity is typically four times r²SCAN's, and can be far more, probably because the carriers' own scattering is left out. So these values aren't those of a crystal with that many free carriers. The change in the force constants is cut off beyond the nearest atoms, in every method alike. Against r²SCAN's own forces for a frozen sound wave, on ten dopants, that put the bonds' part of the scattering off by about 10% in the middle of the acoustic band, and by a typical factor of 1.5 (2.7 at worst) at the lowest frequencies tested, either way. Against published calculations of 12 defects, r²SCAN's added resistivity is within 40% for nine. For three shallow dopants it's about two to four times smaller than theirs, which we haven't explained."}, "results": {"r²SCAN": {"mean_conductivity_at_300_K_without_free_carriers_W_per_m_K": {"pure": 477, "1e17 per cm³": 475, "1e18 per cm³": 456, "1e19 per cm³": 361, "1e20 per cm³": 187, "1e21 per cm³": 65.1}, "defects_per_cm3_that_lower_it_by": {"a tenth": 2.7e+18, "half": 5e+19}, "with_1e20_defects_per_cm3": {"fall_at_300_K_percent": 61, "added_thermal_resistivity_at_300_K_m_K_per_kW": 3.2, "conductivity_at_300_K_with_part_of_the_scattering_W_per_m_K": {"the change of mass alone": 460, "the change of the bonds alone": 190}, "other_conductivities_W_per_m_K": {"at 200 K": {"pure": 921, "with_defects": 269}, "at 400 K": {"pure": 317, "with_defects": 148}, "at 600 K": {"pure": 190, "with_defects": 107}, "with boundaries that limit free paths to 20 nm, at 300 K": {"pure": 37.9, "with_defects": 28.3}, "with boundaries that limit free paths to 100 nm, at 300 K": {"pure": 115, "with_defects": 57.3}, "with boundaries that limit free paths to 1000 nm, at 300 K": {"pure": 282, "with_defects": 92.7}}, "below_which_half_of_the_heat_is_carried_by_relaxation_times_at_300_K": {"frequency_THz": {"pure": 5.7}, "free_path_nm": {"pure": 470}}, "mean_scattering_rates_of_phonons_at_300_K_per_ns": {"2 THz": {"by_the_defects": 0.5, "by_their_mass_alone": 0.0041, "by_their_bonds_alone": 0.47, "in_the_pure_crystal": 1.9}, "3 THz": {"by_the_defects": 3.7, "by_their_mass_alone": 0.022, "by_their_bonds_alone": 3.4, "in_the_pure_crystal": 9.2}, "4 THz": {"by_the_defects": 24, "by_their_mass_alone": 0.075, "by_their_bonds_alone": 20, "in_the_pure_crystal": 8.1}, "6 THz": {"by_the_defects": 300, "by_their_mass_alone": 0.48, "by_their_bonds_alone": 230, "in_the_pure_crystal": 25}, "8 THz": {"by_the_defects": 130, "by_their_mass_alone": 2.3, "by_their_bonds_alone": 140, "in_the_pure_crystal": 28}, "12 THz": {"by_the_defects": 110, "by_their_mass_alone": 2.6, "by_their_bonds_alone": 110, "in_the_pure_crystal": 100}}}, "lowest_resonance": {"frequency_THz": 5.5}, "the_guest's_neighbours": [{"to": "2 Si", "distance_Å": 1.79, "stretching_constant_eV_per_Å2": 2.8}, {"to": "2 Si", "distance_Å": 2.57, "stretching_constant_eV_per_Å2": 2.3}], "C's_neighbours_in_the_pure_crystal": [{"to": "4 Si", "distance_Å": 1.89, "stretching_constant_eV_per_Å2": 10.0}], "principal_stiffnesses_against_moving_that_atom_alone_eV_per_Å2": {"F": [4.5, 7.4, 10.8], "C in the pure crystal": [25.4, 25.4, 25.4]}}, "HSE06": {"mean_conductivity_at_300_K_without_free_carriers_W_per_m_K": {"pure": 517, "1e17 per cm³": 514, "1e18 per cm³": 492, "1e19 per cm³": 383, "1e20 per cm³": 193, "1e21 per cm³": 66.0}, "defects_per_cm3_that_lower_it_by": {"a tenth": 2.4e+18, "half": 4.4e+19}, "with_1e20_defects_per_cm3": {"fall_at_300_K_percent": 63, "added_thermal_resistivity_at_300_K_m_K_per_kW": 3.2, "conductivity_at_300_K_with_part_of_the_scattering_W_per_m_K": {"the change of mass alone": 497, "the change of the bonds alone": 197}, "other_conductivities_W_per_m_K": {"at 200 K": {"pure": 986, "with_defects": 275}, "at 400 K": {"pure": 344, "with_defects": 153}, "at 600 K": {"pure": 207, "with_defects": 112}, "with boundaries that limit free paths to 20 nm, at 300 K": {"pure": 39.1, "with_defects": 29.0}, "with boundaries that limit free paths to 100 nm, at 300 K": {"pure": 121, "with_defects": 59.2}, "with boundaries that limit free paths to 1000 nm, at 300 K": {"pure": 305, "with_defects": 96.2}}, "below_which_half_of_the_heat_is_carried_by_relaxation_times_at_300_K": {"frequency_THz": {"pure": 5.8}, "free_path_nm": {"pure": 510}}, "mean_scattering_rates_of_phonons_at_300_K_per_ns": {"2 THz": {"by_the_defects": 0.51, "by_their_mass_alone": 0.0041, "by_their_bonds_alone": 0.49, "in_the_pure_crystal": 1.9}, "3 THz": {"by_the_defects": 3.8, "by_their_mass_alone": 0.022, "by_their_bonds_alone": 3.5, "in_the_pure_crystal": 8.5}, "4 THz": {"by_the_defects": 24, "by_their_mass_alone": 0.075, "by_their_bonds_alone": 20, "in_the_pure_crystal": 7.4}, "6 THz": {"by_the_defects": 320, "by_their_mass_alone": 0.48, "by_their_bonds_alone": 250, "in_the_pure_crystal": 22}, "8 THz": {"by_the_defects": 130, "by_their_mass_alone": 2.4, "by_their_bonds_alone": 140, "in_the_pure_crystal": 28}, "12 THz": {"by_the_defects": 110, "by_their_mass_alone": 2.7, "by_their_bonds_alone": 110, "in_the_pure_crystal": 91}}}, "lowest_resonance": {"frequency_THz": 5.7}, "the_guest's_neighbours": [{"to": "2 Si", "distance_Å": 1.78, "stretching_constant_eV_per_Å2": 3.0}, {"to": "2 Si", "distance_Å": 2.54, "stretching_constant_eV_per_Å2": 2.2}], "C's_neighbours_in_the_pure_crystal": [{"to": "4 Si", "distance_Å": 1.88, "stretching_constant_eV_per_Å2": 10.5}], "principal_stiffnesses_against_moving_that_atom_alone_eV_per_Å2": {"F": [4.4, 7.5, 10.9], "C in the pure crystal": [26.1, 26.1, 26.1]}}, "PBEsol": {"no_result": "By the symmetry of its structure in PBEsol, some of the guest's principal stiffnesses should be equal, but they came out 27% apart. So the force constants that PBEsol takes from r²SCAN don't fit that structure, and no values are given."}}, "agreement": "At 300 K, 1e20 of these defects per cm³ lower the mean conductivity by 61% in r²SCAN and 63% in HSE06. So the methods agree closely on the added resistivity, whose largest value is 1.00 times the smallest. Beside that of the C that it replaces, the guest's mean stiffness is 70% lower in r²SCAN and 71% lower in HSE06. In r²SCAN and HSE06 the change of the bonds alone scatters more than that of mass. The lowest resonance is at 5.5 THz in r²SCAN and 5.7 THz in HSE06.", "structure": {"host": {"cell_in_Å": {"r²SCAN": {"a": 4.354}, "HSE06": {"a": 4.344}, "PBEsol": {"a": 4.358}}, "sites_in_r²SCAN": [["Si", "4a", 0.0, 0.0, 0.0], ["C", "4c", 0.25, 0.25, 0.25]], "starting_structure": "a measured one from the Crystallography Open Database"}, "the_guest's_place_in_r²SCAN_as_fractions_of_the_cell": [0.25, 0.25, 0.058], "nearby_atoms_in_r²SCAN_in_Å_from_the_guest_with_x_along_a_and_y_in_the_plane_of_a_and_b": [["F", 0.0, 0.0, 0.0], ["Si", 1.22, 1.22, -0.47], ["Si", -1.22, -1.22, -0.47], ["Si", 1.05, -1.05, 2.1], ["Si", -1.05, 1.05, 2.1], ["C", -2.22, -0.01, -1.4], ["C", 0.0, 2.21, -1.4], ["C", -0.01, -2.22, -1.4], ["C", 2.21, 0.0, -1.4], ["Si", -1.1, 1.09, -2.47], ["Si", 1.09, -1.1, -2.47], ["C", 2.1, -2.11, 0.85], ["C", -2.11, 2.1, 0.85], ["C", 2.14, 2.14, 0.83], ["C", -2.15, -2.15, 0.83]]}, "notes": {"on all the methods": ["These values are for this defect alone, spread at random, with no clusters or precipitates. The higher concentrations may be far more than the crystal can dissolve.", "A charged defect comes with free carriers or with other defects that balance its charge, and their own scattering is left out, as is any heat that carriers conduct. For a shallow dopant, the free carriers can scatter more than the dopant does.", "The charge's pull on the ions is included only within the supercell. In 16 tests in r²SCAN, carrying it on to 11 Å by Coulomb's law typically raised the added resistivity by about 10% (from −4 to +21%), so it's probably a little low here, unless other charges screen that pull. The rates at the lowest frequencies typically rose by half, and at most nearly threefold, while some others fell. In 56 more tests it moved the lowest resonance by over 10% in about a tenth, and at most by a factor of two.", "In r²SCAN the guest has moved 0.8 Å off the site of the C that it replaces, so it isn't a plain substitution.", "Spin–orbit coupling is left out.", "In r²SCAN, the added resistivity at 1e20 per cm³ changes by 5.7% without the finest mesh of wavevectors, by relaxation times, and by 0.77% if the second neighbours' own force constants come from the strain alone.", "In the small supercell, one k-point leaves a force of up to 0.11 eV/Å in r²SCAN on the structure that was relaxed with several. So the defect feels its periodic images strongly there, and the other methods' differences from r²SCAN are less sure.", "The pure crystal's own force constants and scattering rates were calculated once beforehand, in 93 core-hours, which the runs below leave out.", "VASP prints its BRMIX warning once in a charged cell's first, rough run, since that starts from neutral atoms' density. That one is harmless."]}, "run_times": ["r²SCAN relaxation in VASP, 4 runs (64 to 216 atoms): 82 to 1,431 s each on 32 vCPUs (AMD EPYC).", "r²SCAN relaxation in VASP (64 atoms): 82 s on 16 vCPUs (AMD EPYC).", "r²SCAN force constants in VASP (64 atoms): 773 s on 16 vCPUs (Intel Xeon).", "the change in the force constants, and the supercell's stability, 14 runs: 2 to 3 s each on 4 vCPUs (AMD EPYC).", "r²SCAN force constants in VASP, 3 runs (216 atoms): 960 to 1,699 s each on 32 vCPUs (AMD EPYC, Intel Xeon).", "the change in the force constants, matched between the supercells, 3 runs: 2 to 3 s each on 4 vCPUs (AMD EPYC).", "the T-matrix, and the Boltzmann equation in phono3py, 3 runs: 337 to 471 s each on 16 vCPUs (AMD EPYC, Intel Xeon).", "the scattering's phase shifts, for any resonances, 3 runs: 78 to 84 s each on 16 vCPUs (Intel Xeon).", "HSE06 relaxation in VASP (64 atoms): 145 s on 16 vCPUs (Intel Xeon).", "HSE06 force constants in VASP (64 atoms): 675 s on 16 vCPUs (Intel Xeon).", "PBEsol relaxation in VASP, 4 runs (64 atoms): 42 to 273 s each on 16 vCPUs (AMD EPYC).", "PBEsol force constants in VASP, 4 runs (64 atoms): 127 to 246 s each on 16 vCPUs (AMD EPYC, Intel Xeon).", "PBEsol relaxation in VASP, 2 runs (64 atoms): 206 to 591 s each on 32 vCPUs (AMD EPYC, Intel Xeon)."]}